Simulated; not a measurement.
{"formula": "La4IrSe2S", "space_group": "P2/m", "property": "surface energy and work function", "of": {"face": "(0 0 1)", "termination": "half a plane of Se, with La at 1.83 Å beneath it as cut"}, "method": {"name": "r²SCAN+rVV10 on a slab", "program": "dft", "known_error": "In our r²SCAN tests, work functions were 0.2 eV too low on average and up to 0.7 (37 faces of 16 crystals), and five elements' mean surface energies within 21% of measurement; compounds' are untested."}, "notes": ["The surface stress is rough: in our test on one face of a metal, it went from 0.8 to 1.9 N/m with the mesh and the thickness.", "The cut leaves half of one plane on each side, and a face that ends in a whole plane can have very different values.", "The cut breaks 19.3 La–Se (3.04 to 3.16 Å) bonds per nm², for the two new faces together.", "The slab is bare and stoichiometric. A learned potential (PET-OMat) chose its cut and starting positions, from which r²SCAN+rVV10 relaxed it. A reconstruction may have been missed, and no other thickness was tried.", "The values leave out spin–orbit coupling."], "values": {"surface_energy_J_per_m2": 1.17, "work_function_eV": 4.38, "tensile_surface_stress_averaged_over_directions_N_per_m": -0.3, "outer_atoms_move_out_from_slab_middle_A": {"Se": -0.14}}, "structure": {"cell": {"a": 7.447, "b": 4.172, "c": 7.538, "beta": 110.12}, "sites": [["La", "2m", 0.2558, 0, 0.7592], ["La", "2n", 0.2266, 0.5, 0.2216], ["Ir", "1a", 0, 0, 0], ["Se", "1f", 0, 0.5, 0.5], ["Se", "1g", 0.5, 0, 0.5], ["S", "1e", 0.5, 0.5, 0]], "relaxed_in": "r²SCAN+rVV10", "starting_structure": "a calculated one from the Alexandria database", "slab": {"atoms": 32, "thickness_A": 14.2, "surface_cell": {"a": 7.45, "b": 8.34, "gamma": 90.0}}}, "ground_state": {"method": "r²SCAN+rVV10", "program": "dft", "energy_above_hull_meV_per_atom": 16, "magnetic_order": "none"}, "notes_on_the_results": {"notes": ["Another cut of this face gives 1.37 J/m², as the mean of its two sides.", "Another cut of this face gives 1.28 J/m², as the mean of its two sides."]}, "run_times": {"this_property": ["The learned potential PET-OMat, first guess at the structure, which DFT may not use (8 atoms): 9 s on 4 vCPUs (AMD EPYC).", "The learned potential PET-OMat, screening and relaxations of candidate slabs, 4 runs (at most 112 atoms): from 22 s (1 face) to 1.8 min (14 faces) on 16 vCPUs, summing to 3.2 min.", "r²SCAN+rVV10 relaxation in a fixed cell, 6 runs (cell with vacuum): from 92 s (16 atoms, 45 k-points, 6 steps) to 3.1 min (32 atoms, 25 k-points, 6 steps) on 16 vCPUs (Intel Xeon), summing to 14 min.", "r²SCAN+rVV10 single point, 11 runs: from 24 s (8 atoms, 1,040 k-points) to 1.9 min (16 atoms, 560 k-points) on 16 vCPUs, summing to 12 min.", "Together these used 7.6 vCPU-hours.", "These runs were for 6 cuts of its faces together."]}}